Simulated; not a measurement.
{"formula": "C18H19BrO2", "space_group": "P2_1", "property": "band gap", "method": {"name": "HSE06, without phonons or spin–orbit coupling, but for the values that name the coupling", "program": "dft", "known_error": ""}, "notes": ["Coordinates of k are in the reciprocal axes of the conventional cell."], "structure": {"cell": {"a": 8.084, "b": 6.391, "c": 13.901, "beta": 94.44}, "sites": [["C", "2a", 0.0367, 0, 0.0505], ["C", "2a", 0.0448, 0.2867, 0.3727], ["C", "2a", 0.0758, 0.1637, 0.2041], ["C", "2a", 0.1026, 0.5749, 0.8047], ["C", "2a", 0.1336, 0.5168, 0.9118], ["C", "2a", 0.134, 0.3282, 0.4707], ["C", "2a", 0.1629, 0.0162, 0.1378], ["C", "2a", 0.1601, 0.1819, 0.3054], ["C", "2a", 0.1902, 0.8, 0.1844], ["C", "2a", 0.2247, 0.9768, 0.3471], ["C", "2a", 0.23, 0.1426, 0.5108], ["C", "2a", 0.2381, 0.8079, 0.2905], ["C", "2a", 0.274, 0.9763, 0.4517], ["C", "2a", 0.2774, 0.1415, 0.6096], ["C", "2a", 0.3679, 0.8125, 0.4959], ["C", "2a", 0.3668, 0.9751, 0.6516], ["C", "2a", 0.3607, 0.1156, 0.8092], ["C", "2a", 0.4117, 0.8087, 0.5937], ["H", "2a", -0.0022, 0.4336, 0.3406], ["H", "2a", 0.0635, 0.6872, 0.6192], ["H", "2a", 0.0459, 0.3777, 0.522], ["H", "2a", 0.0713, 0.319, 0.1709], ["H", "2a", 0.0755, 0.7082, 0.1709], ["H", "2a", 0.1086, 0.4371, 0.7586], ["H", "2a", 0.1929, 0.6879, 0.7821], ["H", "2a", 0.2017, 0.3711, 0.9265], ["H", "2a", 0.2011, 0.6394, 0.9532], ["H", "2a", 0.2205, 0.459, 0.4654], ["H", "2a", 0.2249, 0.1179, 0.8062], ["H", "2a", 0.2422, 0.2735, 0.6525], ["H", "2a", 0.2683, 0.2853, 0.3008], ["H", "2a", 0.2822, 0.7132, 0.1466], ["H", "2a", 0.2835, 0.6608, 0.3215], ["H", "2a", 0.4107, 0.6858, 0.4526], ["H", "2a", 0.4087, 0.072, 0.8817], ["H", "2a", 0.4071, 0.2706, 0.7911], ["H", "2a", 0.4806, 0.6786, 0.6268], ["O", "2a", 0.0668, 0.9835, 0.9671], ["O", "2a", 0.4164, 0.9593, 0.7467], ["Br", "2a", 0.3751, 0.1297, 0.1017]], "relaxed_in": "r²SCAN+rVV10", "starting_structure": "a measured one from the Crystallography Open Database"}, "values": {"band_gap_eV": 3.73, "gap_type": "indirect", "valence_top_at": "Γ", "conduction_bottom_at": "zone-boundary point k = (0.5, 0, −0.5)", "least_direct_gap_eV": 3.77, "least_direct_gap_at": "zone-boundary point k = (0.5, 0, −0.5)", "band_gap_with_spin_orbit_eV": 3.73}, "ground_state": {"method": "r²SCAN+rVV10", "program": "dft", "energy_above_hull_meV_per_atom": 169, "band_gap_eV": 2.83, "magnetic_order": "none"}, "notes_on_the_results": {"notes": ["Spin–orbit coupling doesn't change the gap in r²SCAN on this structure, and so is taken not to change HSE06's."]}, "run_times": {"this_property": ["HSE06 single point with band energies (80 atoms, 18 k-points, bands at 6 k-points): 45 s on 32 vCPUs (AMD EPYC).", "r²SCAN single point, 2 runs (80 atoms): 14 s (18 k-points) and 27 s (60 k-points) on 16 vCPUs (AMD EPYC).", "r²SCAN single point with band energies, 3 runs (80 atoms, 18 k-points): from 24 s (bands at 22 k-points) to 33 s (bands at 42 k-points) on 16 vCPUs (AMD EPYC), summing to 82 s.", "r²SCAN+SOC single point with band energies (80 atoms, 18 k-points, with a search for the band edges over many further k-points): 3.0 min on 16 vCPUs (AMD EPYC).", "Together these used 1.7 vCPU-hours.", "Of these, the runs added for a study of the band edges with spin–orbit coupling (methods run: r²SCAN, r²SCAN+SOC) used 80 vCPU-minutes.", "A calculation may also rest on runs that weren't added for it."]}}